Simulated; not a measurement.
{"material": "TiBe12", "space_group": "I4/mmm (139)", "method": "Plane-wave PAW DFT in our DFT code, on a perfect, fully ordered crystal, which may really be disordered, or stable only at another pressure or temperature. The main method, r²SCAN, relaxed it at 0 K within its space group, and searched its primitive cell for a lower electronic or magnetic state. Its Fermi surface is in r²SCAN, PBEsol, LAK (the meta-GGA of Lebeda, Aschebrock and Kümmel) and HSE06, all from that structure and any moments, with no further search. Spin–orbit coupling is left out unless it's named. The interpolated bands were cut into sheets at a row of energies, for a thermal mean at 295 K, and Chambers's formula was summed over the electrons' semiclassical orbits on them, without magnetic breakdown. Except in any section on phonons, the scattering isn't calculated. Every state is assumed to have either the same mean free path λ or the same relaxation time, whose size then cancels from the weak-field Hall coefficient.", "definitions": "The Hall tensor R is that of E = (R B) × J, and is negative for electrons. Its mean is a third of its trace. The Hall density is 1/|eR|, from that mean, and counts the carriers only for a single round pocket. ρλ is the resistivity times an equal path, and its mean is that of the mean conductivity. The Hall mobility is the size of the mean R over the mean resistivity, so in an anisotropic metal it mixes directions. It's left out where the anisotropy is extreme, or puts it above the mobility for every choice of axes. The ballistic conductance is per area of the named plane. x lies along a, y in the plane of a and b, and z at right angles to both.", "tests": "Our tests, as shares of a Hall tensor's largest component (or of 0.5e-10 m³/C, if that is more), for assumed scattering: in the main method, finer meshes and sheets moved about 4,000 metals' tensors at 0 K by a median 0.3%, about one in 100 by over 10%, and the worst by 56%. Our own sum over the triangles stands in for the orbits where the usual sheets failed, where ρλ differs over tenfold between directions, or where the tensors at 0 and 295 K lie very far apart. In PBEsol, VASP with BoltzTraP2 repeated 131 cells of up to 8 atoms within a median 2.5% for equal paths and 5% for equal times, though a tenth were over about 20% off, and the worst 73%. The finer settings moved the mean transverse magnetoresistance at 100 T nm by a median 0.3% of itself and up to 20%, where it's over 0.001%. HSE06's k-mesh is twice as coarse as the others', and neither it nor the phonons' meshes were tested.", "lab_check": "Our Hall coefficients missed their lab check, which was fixed beforehand for equal paths. In 15 nonmagnetic compounds at room temperature, two of them silicides and none an aluminide, the main method's differed from the measured ones by a median 59%, with one sign wrong, and 5 of 14 elements' signs were wrong too. For equal times the compounds' differed by 57%, with no sign wrong. With the phonons' own scattering they differed by 39%, with no sign wrong, in the 14 that gave a value. Most of the measurements are of films or were read off figures, and three doubtful ones were left out. Other studies of three of our worst misses, which we looked for only afterwards, differ from those used by up to tenfold and lie nearer to ours, so these figures may overstate our errors up to twofold.", "series": ["The Be–Ti system: Hall coefficients", "Crystals in I4/mmm with 4+4+4 Be and 1 X in the primitive cell: Hall coefficients"], "doubts": ["Some of these results are doubtful; see the notes after them."], "with_the_phonons'_scattering": "Its phonons weren't calculated, so its stability is unchecked too.", "Hall_coefficient_at_295_K_for_assumed_scattering_1e-10_m3_C": {"r²SCAN": {"equal_mean_free_paths": {"field along a": 1.3, "field along c": 6.1, "mean": 2.9}, "equal_relaxation_times": {"field along a": 1.91, "field along c": 6.3, "mean": 3.37}}, "PBEsol": {"equal_mean_free_paths": {"field along a": 1.23, "field along c": 6.08, "mean": 2.85}, "equal_relaxation_times": {"field along a": 1.95, "field along c": 6.17, "mean": 3.35}}, "LAK": {"equal_mean_free_paths": {"field along a": 1.38, "field along c": 6.09, "mean": 2.95}, "equal_relaxation_times": {"field along a": 1.94, "field along c": 6.37, "mean": 3.42}}, "HSE06": {"equal_mean_free_paths": {"field along a": 1.54, "field along c": 6.13, "mean": 3.07}, "equal_relaxation_times": {"field along a": 1.96, "field along c": 6.12, "mean": 3.35}}}, "its_mean_for_equal_paths": {"sign": "All 4 methods with a value have it positive, though they share that assumption.", "range_across_methods_1e-10_m3_C": 0.22, "as_percent_of_their_mean_size": 7.5}, "from_that_mean": {"r²SCAN": {"sign": "as of holes", "Hall_density_1e22_per_cm3": 2.15, "Hall_density_per_atom": 0.184, "Hall_mobility_for_each_nm_of_path_cm2_V_s": 2.38}, "PBEsol": {"sign": "as of holes", "Hall_density_1e22_per_cm3": 2.19, "Hall_density_per_atom": 0.188, "Hall_mobility_for_each_nm_of_path_cm2_V_s": 2.33}, "LAK": {"sign": "as of holes", "Hall_density_1e22_per_cm3": 2.12, "Hall_density_per_atom": 0.181, "Hall_mobility_for_each_nm_of_path_cm2_V_s": 2.41}, "HSE06": {"sign": "as of holes", "Hall_density_1e22_per_cm3": 2.03, "Hall_density_per_atom": 0.174, "Hall_mobility_for_each_nm_of_path_cm2_V_s": 2.47}}, "by_band_in_r²SCAN_for_equal_paths": {"about": "The bands near the Fermi level, upwards in energy, but for those with next to no part. Two that a screw axis sticks together on a face of the zone count as one.", "bands": [{"percent_of_the_conductivity": 3.6, "part_of_the_mean_Hall_coefficient_1e-10_m3_C": 0.584}, {"percent_of_the_conductivity": 52.2, "part_of_the_mean_Hall_coefficient_1e-10_m3_C": 3.38}, {"percent_of_the_conductivity": 44.1, "part_of_the_mean_Hall_coefficient_1e-10_m3_C": -1.06}]}, "magnetoresistance": {"about": "The rise of the resistivity in a field, in % and to no finer than 0.001, for equal paths. It depends only on the field times the path. A mean is over fields and currents along x, y and z. These values have no lab check.", "transverse_mean": {"r²SCAN": {"100 T nm": 1.4, "1000 T nm": 43.0}, "PBEsol": {"100 T nm": 1.5, "1000 T nm": 42.0}, "LAK": {"100 T nm": 1.4, "1000 T nm": 43.0}, "HSE06": {"100 T nm": 1.4, "1000 T nm": 44.0}}, "longitudinal_mean": {"r²SCAN": {"100 T nm": 0.99, "1000 T nm": 28.0}, "PBEsol": {"100 T nm": 1.0, "1000 T nm": 28.0}, "LAK": {"100 T nm": 0.98, "1000 T nm": 28.0}, "HSE06": {"100 T nm": 0.98, "1000 T nm": 28.0}}, "in_r²SCAN_at_100_T_nm": {"field along x": {"current along x": 1.3, "current along y": 2.1, "current along z": 1.0}, "field along y": {"current along x": 2.1, "current along y": 1.3, "current along z": 1.0}, "field along z": {"current along x": 1.1, "current along y": 1.1, "current along z": 0.33}}}, "Fermi_surface": {"r²SCAN": {"rho_lambda_1e-16_ohm_m2": {"along a": 16.7, "along c": 7.91, "mean": 12.2}, "mean_speed_1e5_m_s": 6.73, "ballistic_conductance_1e15_S_m2": {"(001)": 0.799, "(100)": 0.479, "(110)": 0.505, "(101)": 0.743, "(111)": 0.709}}, "PBEsol": {"rho_lambda_1e-16_ohm_m2": {"along a": 16.7, "along c": 7.94, "mean": 12.2}, "mean_speed_1e5_m_s": 6.23, "ballistic_conductance_1e15_S_m2": {"(001)": 0.796, "(100)": 0.479, "(110)": 0.506, "(101)": 0.742, "(111)": 0.707}}, "LAK": {"rho_lambda_1e-16_ohm_m2": {"along a": 16.8, "along c": 7.91, "mean": 12.2}, "mean_speed_1e5_m_s": 6.9, "ballistic_conductance_1e15_S_m2": {"(001)": 0.798, "(100)": 0.476, "(110)": 0.503, "(101)": 0.741, "(111)": 0.707}}, "HSE06": {"rho_lambda_1e-16_ohm_m2": {"along a": 16.7, "along c": 8.19, "mean": 12.4}, "mean_speed_1e5_m_s": 7.62, "ballistic_conductance_1e15_S_m2": {"(001)": 0.778, "(100)": 0.477, "(110)": 0.506, "(101)": 0.725, "(111)": 0.692}}}, "at_0_K": {"Hall_coefficient_1e-10_m3_C": {"r²SCAN": {"equal_mean_free_paths": {"field along a": 1.3, "field along c": 6.27, "mean": 2.96}, "equal_relaxation_times": {"field along a": 1.89, "field along c": 6.51, "mean": 3.43}}}, "largest_change_of_a_component_with_finer_meshes_and_sheets_in_r²SCAN": {"equal_mean_free_paths": {"1e-10_m3_C": 0.009, "percent_of_the_largest_component": 0.2}, "equal_relaxation_times": {"1e-10_m3_C": 0.007, "percent_of_the_largest_component": 0.1}}}, "copper_calculated_likewise": {"Hall_coefficient_at_295_K_1e-10_m3_C": {"with_the_phonons'_scattering": {"r²SCAN": -0.399, "PBEsol": -0.389, "RPBE": -0.477}, "equal_mean_free_paths": {"r²SCAN": -0.357, "PBEsol": -0.358, "LAK": -0.35, "HSE06": -0.375}, "equal_relaxation_times": {"r²SCAN": -0.452, "PBEsol": -0.453, "LAK": -0.444, "HSE06": -0.472}}, "transverse_magnetoresistance_at_100_T_nm_percent": {"r²SCAN": 0.027, "PBEsol": 0.027, "LAK": 0.027, "HSE06": 0.028}}, "structure_in_r²SCAN": {"conventional_cell": {"lengths_A": [7.3253, 7.3253, 4.1467], "angles_deg": [90.0, 90.0, 90.0]}, "primitive_vectors_A": [[-3.6627, 3.6627, 2.0733], [3.6627, -3.6627, 2.0733], [3.6627, 3.6627, -2.0733]], "fractional_sites": [["Ti", 0.0, 0.0, 0.0], ["Be", 0.5, 0.5, 0.5], ["Be", 0.0, 0.0, 0.5], ["Be", 0.5, 0.0, 0.0], ["Be", 0.0, 0.5, 0.0], ["Be", 0.0, 0.3513, 0.3513], ["Be", 0.0, 0.6487, 0.6487], ["Be", 0.3513, 0.0, 0.3513], ["Be", 0.6487, 0.0, 0.6487], ["Be", 0.5, 0.283, 0.783], ["Be", 0.5, 0.717, 0.217], ["Be", 0.283, 0.5, 0.783], ["Be", 0.717, 0.5, 0.217]]}, "notes_on_the_results": {"doubts": ["In HSE06 the program warned of a possible lower state, with a gap or unpaired spins, though true metals can get that warning too. None was searched for.", "In r²SCAN its ρλ differs 2.1-fold between directions, so a polycrystal's Hall coefficient can lie far from this mean."]}, "run_times": ["r²SCAN relaxation of the crystal, with a search for lower electronic states, in our DFT code (13 atoms): 205 s on 32 vCPUs (AMD EPYC).", "r²SCAN Fermi sheets at 295 K, with their orbits in a magnetic field, in our DFT code (13 atoms): 403 s on 16 vCPUs (Intel Xeon).", "r²SCAN Fermi sheets at 0 K, with their orbits in a magnetic field, in our DFT code, 2 runs (13 atoms): 20 to 130 s each on 16 vCPUs (AMD EPYC, Intel Xeon).", "PBEsol Fermi sheets at 295 K, with their orbits in a magnetic field, in our DFT code (13 atoms): 256 s on 16 vCPUs (Intel Xeon).", "LAK Fermi sheets at 295 K, with their orbits in a magnetic field, in our DFT code (13 atoms): 218 s on 16 vCPUs (Intel Xeon).", "HSE06 Fermi sheets at 295 K, with their orbits in a magnetic field, in our DFT code (13 atoms): 131 s on 16 vCPUs (AMD EPYC)."]}